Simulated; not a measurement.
{"formula": "FeInIrO6", "space_group": "P-31c", "property": "effective masses", "method": {"name": "r²SCAN+U without spin–orbit coupling or phonons, as the bare bands' conductivity masses, averaged over each edge's carriers at 300 K", "program": "The DFT code and BoltzTraP2 26.3.1"}, "notes": ["A carrier's mass is the harmonic mean over directions.", "The distance to the next band is the least at one k-point, among the states within 0.1 eV of the edge.", "The masses are averaged over magnetic domains.", "Spin–orbit coupling on its heavy atoms can change the masses markedly.", "The moments are held in their order, which a real crystal may have lost at 300 K. Another order, even of nearly the same energy, can halve or double a heavy mass.", "These masses can depend strongly on the U, and with the same U two codes differed by a quarter in one of our tests. Real carriers in such a crystal may hop as small polarons, which are left out.", "The remaining notes are on the crystal's structure and ground state.", "The ground state's band edges weren't searched for again with spin–orbit coupling, so its gap with that may be too wide. The ground state's two gaps alone don't show whether spin–orbit coupling has inverted the bands.", "The magnetic orders were compared without spin–orbit coupling, which is strong on Ir, and can change which is lowest.", "r²SCAN+U can choose the wrong magnetic order, or give one to a crystal that really has none."], "caution": "Some of these results are doubtful; see the notes after them.", "values": {"electron_mass_mₑ": 1.2, "electron_masses_by_direction_mₑ": {"in the ab plane": 0.94, "along c": 2.3}, "electron_density_of_states_mass_mₑ": 1.2, "effective_density_of_conduction_states_at_300_K_per_cm3": 3.3e+19, "distance_to_the_next_conduction_band_of_its_spin_eV": 0.17, "hole_mass_mₑ": 3.2, "hole_masses_by_direction_mₑ": {"in the ab plane": 3.4, "along c": 2.9}, "hole_density_of_states_mass_mₑ": 4.6, "effective_density_of_valence_states_at_300_K_per_cm3": 2.5e+20, "distance_to_the_next_valence_band_of_its_spin_eV": 0.01}, "structure": {"cell": {"a": 5.203, "c": 8.589}, "sites": [["Fe", "2b", 0, 0, 0], ["In", "2c", "1/3", "2/3", 0.25], ["Ir", "2d", "2/3", "1/3", 0.25], ["O", "12i", 0.0318, 0.3521, 0.6244]], "relaxed_in": "r²SCAN+U (U = 2.5 eV on Fe)", "starting_structure": "a calculated one from the Alexandria database"}, "ground_state": {"method": "r²SCAN+U", "program": "dft", "energy_above_hull_meV_per_atom": 145, "magnetic_order": "antiferromagnetic", "kind_of_order_is_decided_in_this_method": false}, "notes_on_the_results": {"notes": ["The gap of these bands, 0.26 eV, is well under HSE06's, 1.22, but HSE06 can overstate the gaps of such compounds, so either may be the nearer.", "The real crystal may be a metal, without these band edges.", "The magnetic cell is twice as large as the crystal's primitive cell. That folds the bands, so the next band can be the same one, brought from another wavevector.", "The remaining notes are on the crystal's structure and ground state.", "The magnetic order is undecided, since the states that were compared may fill their orbitals differently.", "In its magnetic order, a distortion strains the crystal by up to 0.3% and shifts atoms by up to 0.02 Å, which is averaged out in the structure that is given.", "The crystal has moments on Ir, which has no U, and in our tests on such compounds so narrow a gap in r²SCAN+U was typically a seventh of HSE06's."], "on_the_method": {"known_error": "We have no test on magnets or on bands as narrow as its holes', whose masses depend strongly on the functional and the U, and whose real carriers often hop as small polarons."}}, "run_times": {"this_property": ["r²SCAN+U single point with band energies, 6 runs (36 atoms, 90 k-points, spin-polarised): from 35 s (bands at 46 k-points) to 2.6 min (bands at 276 k-points) on 16 vCPUs (AMD EPYC), summing to 11 min.", "BoltzTraP2, band interpolation and Boltzmann transport (36 atoms, 20 bands, 600 irreducible k-points): 33 s on 4 vCPUs (AMD EPYC).", "Together these used 2.9 vCPU-hours."]}}